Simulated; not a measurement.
{"formula": "Na2Ga2O3", "space_group": "C2/m", "property": "effective masses", "method": {"name": "r²SCAN without spin–orbit coupling or phonons, as the bare bands' conductivity masses, averaged over each edge's carriers at 300 K", "program": "The DFT code and BoltzTraP2 26.3.1", "known_error": "In our tests against HSE06 with spin–orbit coupling, r²SCAN's mean masses were 8% off for the electrons of 12 semiconductors and 13% off for the holes of nine, which were mostly too light."}, "notes": ["A carrier's mass is the harmonic mean over directions.", "The distance to the next band is the least at one k-point, among the states within 0.1 eV of the edge.", "Coordinates of k are in the reciprocal axes of the conventional cell.", "The remaining notes are on the crystal's structure and ground state.", "The gap in r²SCAN is typically 20 to 30% too narrow, by our tests."], "caution": "Some of these results are doubtful; see the notes after them.", "values": {"electron_mass_mₑ": 0.36, "electron_masses_by_direction_mₑ": {"normal to the ab plane": 0.3, "along a": 0.39, "along b": 0.39}, "electron_density_of_states_mass_mₑ": 0.35, "effective_density_of_conduction_states_at_300_K_per_cm3": 5.2e+18, "conduction_bottom_at": "zone-boundary point k = (0, 0, 0.5)", "distance_to_the_next_conduction_band_eV": 1.83, "hole_mass_mₑ": 1.7, "hole_masses_by_direction_mₑ": {"at 2° from the normal to the ab plane": 0.62, "at 2° from a": 10, "along b": 30}, "hole_density_of_states_mass_mₑ": 7.6, "effective_density_of_valence_states_at_300_K_per_cm3": 5.3e+20, "valence_top_at": "near k = (0, 0.56, 0.5)", "distance_to_the_next_valence_band_eV": 0.11}, "structure": {"cell": {"a": 5.455, "b": 9.408, "c": 7.385, "beta": 103.99}, "sites": [["Na", "2a", 0, 0, 0], ["Na", "2d", 0, 0.5, 0.5], ["Na", "4g", 0, 0.3501, 0], ["Ga", "8j", 0.0566, 0.1683, 0.6698], ["O", "4i", 0.2245, 0, 0.7783], ["O", "8j", 0.2187, 0.1856, 0.2165]], "relaxed_in": "r²SCAN", "starting_structure": "a calculated one, made by putting other elements into a structure from the Materials Project or the Crystallography Open Database and relaxing it with the learned potential PET-OMat"}, "ground_state": {"method": "r²SCAN", "program": "dft", "energy_above_hull_meV_per_atom": 17, "magnetic_order": "none"}, "notes_on_the_results": {"notes": ["HSE06 puts the valence top at zone-boundary point k = (0, 1, 0.5), so the holes' masses may differ from these."]}, "run_times": {"this_property": ["r²SCAN single point with band energies, 5 runs (14 atoms, 45 k-points): from 12 s (bands at 88 k-points) to 30 s (bands at 320 k-points) on 16 vCPUs, summing to 84 s.", "r²SCAN single point with band energies (14 atoms, 45 k-points, bands at 1 k-point): 12 s on 4 vCPUs (Intel Xeon).", "BoltzTraP2, band interpolation and Boltzmann transport (14 atoms, 3 bands, 609 irreducible k-points): 8 s on 4 vCPUs (AMD EPYC).", "Together these used 24 vCPU-minutes."]}}